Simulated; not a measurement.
{"formula": "Li2GeF6", "space_group": "P4_2/mnm", "property": "point defect", "of": {"defect": "F vacancy", "site": ["F", "4f", 0.2805, 0.2805, 0]}, "method": {"name": "DD-RSH-CAM supercell at one k-point, with the atoms held where r²SCAN left them after a search in PBEsol, and corrected for its size", "program": "VASP 6.6.1, with our DFT code for the band gap and the permittivities, and pydefect 0.10.1 for the correction", "known_error": "Seven anion vacancies' levels were 0.2 eV from measured ones on average."}, "notes": ["The remaining notes are on the crystal's structure and ground state.", "The gap of a halide in r²SCAN is typically 25 to 35% too narrow, by our tests."], "caution": "Some of these results are doubtful; see the notes after them.", "values": {"host_band_gap_eV": 13.68, "stable_charges": [1, 0, -1], "transition_levels": [{"charges": "+1/0", "above_valence_band_eV": 9.36, "below_conduction_band_eV": 4.32}, {"charges": "0/-1", "above_valence_band_eV": 9.54, "below_conduction_band_eV": 4.13}]}, "structure": {"cell": {"a": 4.558, "c": 8.756}, "sites": [["Li", "4e", 0, 0, 0.3384], ["Ge", "2a", 0, 0, 0], ["F", "4f", 0.2805, 0.2805, 0], ["F", "8j", 0.3096, 0.3096, 0.3493]], "relaxed_in": "r²SCAN", "starting_structure": "a calculated one from the Materials Project"}, "ground_state": {"method": "r²SCAN", "program": "our DFT code", "energy_above_hull_meV_per_atom": 0, "magnetic_order": "none"}, "notes_on_the_results": {"notes": ["Charges from +1 to −1 were calculated, in a supercell of 90 atoms whose images lie 9.9 Å apart. There, at one mean-value k-point, away from Γ, VASP relaxed seven defect structures with PBEsol, and then, with r²SCAN, the best at each charge that the defect held. A relaxation stops, often at its first step in the second functional, once it is predicted to gain under 4 meV more in the first or 8 meV in the second, and that gain is counted. One that runs out of steps may have up to 50 meV left. The size correction (after Kumagai and Oba) uses a static permittivity of 5.6 to 6.3 by axis. Of two sites it is on the one that is lowest at a charge of +1, by 0.05 eV in PBEsol. Its other charges were started only there, and on another site its levels may differ.", "VASP then ran DD-RSH-CAM on three of the defect's structures and on the perfect cell, with the atoms held. Those are the states that were stable in r²SCAN or might become so, and the hybrid hasn't tested any other charge. The valence-band top is the perfect cell's highest level, moved by r²SCAN's step from its k-point to the true top, and the gap of 13.7 eV is DD-RSH-CAM's by our DFT code. DD-RSH-CAM's share of exact exchange falls from 100% at short range to 49% at long range, which is the inverse of the crystal's electronic permittivity, and is half way between at 0.3 Å.", "As the Fermi level rises through the gap, the defect's charge goes from +1 to 0, then −1. (+1/0) lies 9.36 eV above the valence-band top and 4.32 eV below the conduction-band bottom. (0/−1) lies 9.54 eV above the valence-band top and 4.13 eV below the conduction-band bottom.", "Counting from the valence-band top, the study from r²SCAN's energies, in HSE06's gap of 8.8 eV, has (+1/0) at 5.59 eV; (0/−1) at 6.04 eV. That puts (+1/0) 3.22 eV and (0/−1) 2.77 eV below HSE06's conduction-band bottom.", "At a charge of +1, its nearest Ge (at first 1.81 Å away) moves about 0.3 Å outwards, and its 2 nearest Li (at first 2.00 Å away) move about 0.3 Å outwards. At a charge of 0, with one unpaired electron and 54% of the atoms' spin on one Ge, its nearest Ge (at first 1.81 Å away) moves about 0.05 Å inwards, and its 2 nearest Li (at first 2.00 Å away) move about 0.2 Å outwards. At a charge of −1, its nearest Ge (at first 1.81 Å away) moves about 0.35 Å inwards, and its 2 nearest Li (at first 2.00 Å away) move about 0.1 Å outwards.", "At a charge of 0, DD-RSH-CAM leaves a force of 1.2 eV/Å, net of any in the perfect cell, on an atom, so that state might gain up to some tenths of an eV by relaxing.", "The charge 0 is stable by only 0.09 eV, which is within this method's error, so it may not be stable at all. In our tests on seven alkali halides, DD-RSH-CAM's gap was within 0.45 eV of the measured one in five, and 0.8 and 1.3 eV too wide in the two fluorides. So this gap may be too wide, and levels may lie nearer one edge or both than is given."]}, "run_times": {"this_property": ["Our DFT code, r²SCAN DFPT permittivity and Born charges with their ground state (18 atoms, 75 k-points, further k-points of its own for the field's response): 9 s on 16 vCPUs (AMD EPYC).", "Our DFT code, RPA@r²SCAN dielectric matrix at one q-point with its ground state (18 atoms, 4 k-points, 759 empty bands, 150 eV screening cutoff): 22 s on 16 vCPUs (Intel Xeon).", "Our DFT code, DD-RSH-CAM single point (18 atoms, 32 k-points): 16 s on 16 vCPUs (Intel Xeon).", "Our DFT code, DD-RSH-CAM's screened stand-in single point with band energies (18 atoms, 32 k-points, bands at 1 k-point): 16 s on 16 vCPUs (AMD EPYC).", "Our DFT code, r²SCAN single point (18 atoms, 75 k-points): 6 s on 4 vCPUs (AMD EPYC).", "Our DFT code, HSE06 single point with band energies (18 atoms, 32 k-points, bands at 1 k-point): 19 s on 16 vCPUs (Intel Xeon).", "Our DFT code, r²SCAN single point with band energies (18 atoms, 128 k-points, bands at 4 k-points): 16 s on 4 vCPUs (Intel Xeon).", "Our DFT code, r²SCAN DFPT Γ-point phonons, permittivity and Born charges with their ground state (18 atoms, 75 k-points, further k-points of its own for the field's response): 36 s on 16 vCPUs (AMD EPYC).", "pydefect, finite-size charge corrections, 8 runs: 2 to 3 s each on 4 vCPUs (AMD EPYC), summing to 20 s.", "Its runs, timed or not, include those on the perfect crystal, and the semilocal search for the defect's structures."]}}